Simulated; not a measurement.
{"title": "A matched pair for the selective deposition of Mo: MoO₂Cl₂, with SiMe₃(NMe₂) as the inhibitor, on Mo(110) and on hydroxylated Si₃N₄", "precursor": "MoO₂Cl₂ [dichlorodioxomolybdenum]", "inhibitor": "SiMe₃(NMe₂) [(dimethylamino)trimethylsilane]", "co-reactant": "H₂ [hydrogen]", "series": ["Selective deposition: MoO₂Cl₂ [dichlorodioxomolybdenum], after each inhibitor, on two surfaces. The first is bare Mo(110), and the second is β-Si₃N₄(0001) with 6.0 OH and 6.0 NH per nm²", "Selective deposition: MoO₂Cl₂ [dichlorodioxomolybdenum], after SiMe₃(NMe₂) [(dimethylamino)trimethylsilane], on two surfaces. The first is bare Mo(110), and the second is each member in turn"], "method": "Plane-wave PAW DFT, on periodic slabs. Learned potentials quenched any glass and proposed the poses and paths, and r²SCAN+rVV10 refined the lowest, so it gives the structures, bond lengths and charges. The other functionals' energies are single points on those structures, with hybrids only where the slab has a gap. A lower pose or path may exist, and only a few sorts of first reaction were searched. On a layer those were up to three sorts at what is left of the surface, and one attack on the inhibitor.", "known_errors": "Such calculations failed our test of whether they predict a measured selectivity. A kinetic rule, which we fixed beforehand, turned their energies into a call of growth on one surface, on the other, or with no selectivity. It was right for 22 of 50 published cases (44%), where always saying “no selectivity” is right for 25. Of the 25 selective cases it got 6 and had 3 backwards, and it called 9 of the other 25 selective. Where all the functionals agreed it was right for 19 of 38. On 24 further cases it got 11, as does that same guess. This tests the slabs, the energies and that rule together, and says nothing of any one energy's accuracy. The simpler comparisons of rates that are given here weren't tested themselves, and neither they nor the methods' agreement should be read as a forecast of whether or where a film grows. Each surface is one small, ideal patch, which is taken to stay as it is. A rate is that of the most reactive site that was found, however scarce, so a face with few such sites can seem as reactive as one with many. Steps, grain boundaries, dirt, later reactions, the precursor's decomposition in the gas and the growth of nuclei are left out, so a ratio of first steps' rates isn't a film's selectivity. This method's transition states missed our check against measurements: r²SCAN+rVV10 put 18 of 19, mostly of small molecules on silicon and metals, lower against the gas than experiments do, and was off by 0.38 eV on average (76% of their mean size, or 3.7 decades in a rate at 250 °C), and rev-vdW-DF2 by 0.30 eV (59%). A second check judged r²SCAN+rVV10's mean errors by pass marks that we fixed beforehand. Its measurements are mostly of small molecules, and its desorptions mostly of weakly bound ones, near 200 K. The 55 free-energy barriers to desorption from metals were 22% off, mostly too high, which passes, but is no better than guessing one value for all (rev-vdW-DF2 was 30% off, mostly too low, and misses). Without Au and Ag r²SCAN+rVV10's error is 32%, which would miss. The 31 on bare oxides and graphite were 18% off, which passes (rev-vdW-DF2 was 29% off, and misses). The 20 prefactors of desorption were 1.5 decades off, mostly too high, which only just passes, but is no better than guessing one value for all. The 16 free-energy barriers to a first reaction on metals were 26% off, mostly too low, which misses (rev-vdW-DF2 was 26% off, mostly too low, and misses). The 14 free-energy barriers to a layer's decomposition on metals were 51% off, mostly too high, which misses, and is no better than guessing one value for all (rev-vdW-DF2 was 50% off, and misses). The worst was four times too high, in a perfect layer that left its fragments no free site, and 3 more layers gave no value. The 10 chances that a precursor reacts at a collision were 4.2 decades off, too high in 8, which misses, and is no better than guessing one value for all (rev-vdW-DF2 was 4.0 decades off, too high in 8, and misses). About half of those references are our estimates from the dose that saturates a face, whereas the calculation is for its best site. The 12 chances that H₂ or CH₄ reacts at a collision with a metal were 1.6 decades off, too high in 12, which passes (rev-vdW-DF2 was 1.0 decades off, too high in 10, and passes). The 43 full layers' densities were 27% off, which misses. On metals the outcome was right for 42 of 43 molecules that react on heating, and 18 of 27 that leave whole, which misses. Another 5 of its slowest cases hadn't ended. No rate was checked for a precursor of Mo, Ru or Hf, on a native oxide, or for any precursor on a layer. The hydroxylated Si₃N₄ slab isn't in its lowest form. The values here count from the slab as it was prepared, unless they say otherwise.", "definitions": "Energies are electronic ones, in eV, with no zero-point term. A binding energy, a top and a reaction energy count from the surface and the molecule apart, and are negative where they lie lower. A reaction's top is its highest saddle, or what stands in for one, and its products may lie higher still. Its barrier is that top above the whole molecule's bound state, as it's given. No barrier was searched between that state and the gas or a path's start, so the desorption barrier is taken as the binding's size. A reaction's values are those of the site where its path was followed, and its product may lie lower at another. A table of the fastest reaction's rates takes each method's own fastest at each temperature. But on a layer each reaction's way in from the gas was followed too, and gives the top where it's the harder step. A layer's loss counts from the intact layer, with any co-reactant apart. It's that of one of the better-held molecules, so a weaker one may go sooner, and the last ones later. A method that has no value for it is given r²SCAN+rVV10's in the fates. Those and the uptakes are a freshly dosed layer's, before any co-reactant. A star marks what is bound to the surface, and ·H a molecule or ligand that has taken up a hydrogen.", "rates": {"about": "Rates are by transition-state theory, from each named method's energies on r²SCAN+rVV10's structures, with a value for each temperature. The spread is the range of the methods' logarithms. rev-vdW-DF2 and optB88-vdW are close kin, so their agreement shows little. Gases are ideal, with their translation, rigid rotation, symmetry number and spin. Calculated vibrations are r²SCAN+rVV10's harmonic ones, of the whole molecule and of the surface's light atoms that it engages. A small imaginary one counts as real, and any under 50 cm⁻¹ is raised to that. Vibrations from the clean face are r²SCAN+rVV10's harmonic ones for the same sort of state without the inhibitor, so they leave out any entropy that crowding takes. Estimated vibrations come from a rule of ours, which turns a gas's rigid motions into soft vibrations and is fitted to calculated ones, so their prefactors are only typical ones. On 919 calculated states, most of them outside that fit, it misses the free energy's thermal part by 12% on average (about 13-fold in a rate at 280 °C), and by far more with bulky ligands, so it's shifted to match a like calculated state where there is one. Every site is taken to cover 0.2 nm², to match the calculated one, to ignore its neighbours and to trap each molecule that strikes it while it's empty. Desorption follows from that by detailed balance. “At once” marks a constant over kT/h, about 10¹³ s⁻¹, where this theory fails and no spread is given. A reaction's rate is how fast an unreacted site is converted for good, if that were its only reaction. A product can fall back until its by-product leaves, or until a further step uses it up, which is assumed to take a second. Only the time that a site spends unreacted is counted, so a rate can exceed that step's. A reaction with no barrier, whose product lies below the bound molecule, is taken straight from the gas, with no wait as that molecule, so its rate is an upper limit. A layer's group that leaves as a molecule counts as lost only once it's in the gas. An H atom that splits off an arriving molecule on a metal is assumed not to return. The rate includes the wait for a molecule, so it can't exceed the collisions, and methods that all reach that limit may still differ on the barrier. Tunnelling, other conformers and a weakly bound molecule's free gliding are left out, so the spread isn't the whole error. These are single steps on an ideal face, and not rates of growth.", "celsius": [250, 400, 550], "pressures_Pa": {"precursor": 10, "inhibitor": 100, "co-reactant": 100}}, "surfaces": {"Mo(110)": {"is": "bare Mo(110)", "work_function_eV": {"r²SCAN+rVV10": 4.74}}, "hydroxylated Si₃N₄": {"is": "β-Si₃N₄(0001) with 6.0 OH and 6.0 NH per nm²", "note": "The crystal's own narrow channels run straight through the slab, to its held back. Its lowest empty level lies at its back.", "slab's_band_edges_from_the_vacuum_eV": {"r²SCAN+rVV10": {"highest_filled": -6.61, "lowest_empty": -1.92}, "HSE06-D3(BJ)": {"highest_filled": -7.25, "lowest_empty": -2.17}}}}, "precursor_on_the_clean_surfaces": {"Mo(110)": {"doubts": ["Some of these results are doubtful; see the notes after them."], "whole_molecule": {"held_by": "4 bonds between its Mo and the face's Mo, 4 bonds between its O and the face's Mo and 5 bonds between its Cl and the face's Mo", "shortest_distances_Å": {"its Mo to the face's Mo": 2.39, "its O to the face's Mo": 1.91, "its Cl to the face's Mo": 2.51}, "its_most_stretched_bond": "Mo–Cl, by 27%", "bader_charge_of_the_bound_molecule_e": -2.42, "binding_energy_eV": {"r²SCAN+rVV10": -5.06, "rev-vdW-DF2": -4.54, "optB88-vdW": -4.52, "spread": "0.54 eV (11%)"}, "vibrations": "calculated", "desorption": {"log10_prefactor_per_second_at_400_C": 17.6, "log10_rate_constant_per_second": {"r²SCAN+rVV10": [-30.1, -19.5, -12.7], "rev-vdW-DF2": [-25.1, -15.5, -9.5], "optB88-vdW": [-24.9, -15.4, -9.4], "spread": [5.2, 4.1, 3.3]}}}, "fastest_reaction_by_r²SCAN+rVV10_at_400_C": {"equation": "MoO₂Cl₂ → MoO₂Cl* + Cl*", "doubts": ["Some of these results are doubtful; see the notes after them."], "sort": "scission of its Mo–Cl bond", "bader_charge_of_the_gas's_atoms_at_its_end_e": -2.71, "reaction_energy_eV": {"r²SCAN+rVV10": -5.98, "rev-vdW-DF2": -5.35, "optB88-vdW": -5.3, "spread": "0.68 eV (11%)"}, "vibrations": "calculated", "notes_on_the_results": {"doubts": ["No barrier was found on the path to its product, so its rate is an upper limit.", "Its reaction energy is that of a lower form of the product, to which no way was calculated."]}}, "other_reactions": [{"equation": "MoO₂Cl₂ → MoOCl* + O* + Cl*, in which further bonds part too", "doubts": ["Some of these results are doubtful; see the notes after them."], "r²SCAN+rVV10": {"reaction_energy_eV": -6.15}, "notes_on_the_results": {"doubts": ["Another proposed path, which might be lower, came to nothing in DFT.", "One of its bonds parts where no saddle was located, so its saddle is that of another stage.", "Bonds other than its own changed too, and the energies include that."]}}], "notes_on_the_results": {"doubts": ["The bound molecule has a bond far longer than in the gas (Mo–Cl, by 27%), so it's only loosely called whole.", "The single point of the bound molecule has a force of 0.18 eV/Å, where the run that made its structure had 0.02. That run had no spin, and the single point has moments."]}}, "hydroxylated Si₃N₄": "It isn't given here."}, "inhibitor_on_the_clean_surfaces": {"Mo(110)": {"whole_molecule": {"held_by": "1 bond between its N and the face's Mo", "shortest_distances_Å": {"its N to the face's Mo": 2.45}, "its_most_stretched_bond": "Si–N, by 5%", "bader_charge_of_the_bound_molecule_e": -0.12, "binding_energy_eV": {"r²SCAN+rVV10": -1.33, "rev-vdW-DF2": -1.1, "optB88-vdW": -1.15, "spread": "0.23 eV (17%)"}, "vibrations": "calculated", "desorption": {"log10_prefactor_per_second_at_400_C": 18.3, "log10_rate_constant_per_second": {"r²SCAN+rVV10": [6.1, 8.9, 10.6], "rev-vdW-DF2": [8.4, 10.6, 12.0], "optB88-vdW": [7.9, 10.3, 11.7], "spread": [2.3, 1.7, 1.4]}}}, "fastest_reaction_by_r²SCAN+rVV10_at_400_C": {"equation": "SiMe₃(NMe₂) → C₅H₁₄NSi* + H*, by C–H scission", "doubts": ["Some of these results are doubtful; see the notes after them."], "sort": "scission of one of its C–H bonds", "lengths_at_its_top_Å": {"C–H, parting": 1.43}, "bader_charge_of_the_gas's_atoms_at_its_end_e": -1.11, "reaction_energy_eV": {"r²SCAN+rVV10": -2.35, "rev-vdW-DF2": -2.03, "optB88-vdW": -1.97, "spread": "0.38 eV (16%)"}, "vibrations": "calculated", "log10_prefactor_per_second_at_400_C": 12.0, "notes_on_the_results": {"doubts": ["By r²SCAN+rVV10 at 400 °C its H could return within a second, so its rate holds only if that H is carried off.", "Its reaction energy is that of a lower form of the product, to which no way was calculated."]}}, "other_reactions": [{"equation": "SiMe₃(NMe₂) → SiC₄H₁₂N* + CH₃*", "doubts": ["Some of these results are doubtful; see the notes after them."], "r²SCAN+rVV10": {"reaction_energy_eV": -2.36}, "notes_on_the_results": {"doubts": ["At 400 °C its product mostly falls back.", "Its reaction energy is that of a lower form of the product, to which no way was calculated."]}}, {"equation": "SiMe₃(NMe₂) → SiMe₃* + NMe₂*", "doubts": ["Some of these results are doubtful; see the notes after them."], "r²SCAN+rVV10": {"reaction_energy_eV": -2.42}, "notes_on_the_results": {"doubts": ["No path was found.", "On its path the molecule comes near its periodic image, so the values include that contact."]}}]}, "hydroxylated Si₃N₄": {"cell": "1.50 nm², 150 atoms before the gas, 1×1 k-points and 540 eV", "whole_molecule": {"held_by": "1 hydrogen bond between its N and the face's H", "shortest_distances_Å": {"its N to the face's H": 1.51}, "bader_charge_of_the_bound_molecule_e": 0.13, "binding_energy_eV": {"r²SCAN+rVV10": -0.94, "rev-vdW-DF2": -0.92, "optB88-vdW": -1.1, "HSE06-D3(BJ)": -0.99, "ωB97M-V": -0.89, "spread": "0.21 eV (22%)"}, "vibrations": "calculated", "desorption": {"log10_prefactor_per_second_at_400_C": 17.5, "log10_rate_constant_per_second": {"r²SCAN+rVV10": [9.4, 11.2, 12.3], "rev-vdW-DF2": [9.6, 11.4, 12.5], "optB88-vdW": [7.9, 10.0, 11.4], "HSE06-D3(BJ)": [8.9, 10.8, 12.0], "ωB97M-V": [9.8, 11.5, 12.6], "spread": [1.9, 1.5, 1.2]}}}, "fastest_reaction_by_r²SCAN+rVV10_at_400_C": {"equation": "O–H* + SiMe₃(NMe₂) → O–SiMe₃* + HNMe₂", "doubts": ["Some of these results are doubtful; see the notes after them."], "sort": "exchange of its NMe₂ with the face's O–H", "lengths_at_its_top_Å": {"O–H, parting": 2.28, "H–N, forming": 1.01, "Si–O, forming": 1.79}, "reaction_energy_with_the_by_product_in_the_gas_eV": {"r²SCAN+rVV10": -0.99, "rev-vdW-DF2": -0.93, "optB88-vdW": -1.08, "HSE06-D3(BJ)": -1.11, "ωB97M-V": -1.05, "spread": "0.18 eV (18%)"}, "desorption_barrier_of_the_by_product_eV": {"r²SCAN+rVV10": 0.81, "rev-vdW-DF2": 0.8, "optB88-vdW": 0.91, "HSE06-D3(BJ)": 0.82, "ωB97M-V": 0.74, "spread": "0.17 eV (21%)"}, "vibrations": "calculated", "log10_prefactor_per_second_at_400_C": 10.7, "notes_on_the_results": {"doubts": ["A stretch of its way has no located saddle, and a higher one may lie there.", "One of its bonds parts where no saddle was located, so its saddle is that of another stage."]}}}}, "inhibitor_layers": {"Mo(110)": {"form": "a layer of SiC₅H₁₄N from SiMe₃(NMe₂), held by C–Mo and N–Mo bonds (SiMe₃(NMe₂) → SiC₅H₁₄N* + ½ H₂)", "molecules_in_the_cell": 3, "molecules_per_nm2": 2.0, "height_Å": 5.5, "bonds_to_the_face": {"C–Mo": {"for_each_molecule": 2.3, "mean_Å": 2.36}, "N–Mo": {"for_each_molecule": 1.0, "mean_Å": 2.44}}, "share_of_the_face_hidden_from_above": 0.82, "widest_opening_from_above_Å": 1.9, "widest_opening_with_one_missing_Å": 7.2, "energy_of_adding_the_first_eV": {"r²SCAN+rVV10": -1.64, "rev-vdW-DF2": -1.46, "optB88-vdW": -1.42, "spread": "0.22 eV (13%)"}, "loss_by_heat": {"equation": "C₅H₁₄NSi* → CH₂* + C₄H₁₂NSi*", "doubts": ["Only the scission of one of each molecule's Si–C bonds was searched. Its other bonds may part far sooner.", "Some of these results are doubtful; see the notes after them."], "reaction_energy_eV": {"r²SCAN+rVV10": -0.34, "rev-vdW-DF2": -0.27, "optB88-vdW": -0.13, "spread": "0.21 eV (62%)"}, "vibrations": "calculated and estimated", "log10_rate_of_crossing_its_top_per_molecule_per_second": {"r²SCAN+rVV10": [10.1, 10.6, 11.0], "rev-vdW-DF2": [10.3, 10.8, 11.1], "optB88-vdW": [9.4, 10.1, 10.5], "spread": [0.9, 0.7, 0.6]}, "notes_on_the_results": {"doubts": ["By r²SCAN+rVV10 at 400 °C its product mostly falls back, so its rate of crossing is an upper limit on its decomposing by this path.", "In C₅H₁₄NSi* → CH₂* + C₄H₁₂NSi* nothing was followed to the gas. Its products lie where the path ended, which may be far above their lowest places. So the molecule may decompose nearly as fast as it crosses that top."]}}, "loss_by_H₂": {"equation": "C₅H₁₄NSi* + H₂ → SiMe₃(NMe₂) + H*", "doubts": ["Some of these results are doubtful; see the notes after them."], "reaction_energy_with_the_by_product_in_the_gas_eV": {"r²SCAN+rVV10": 0.46, "rev-vdW-DF2": 0.46, "optB88-vdW": 0.58, "spread": "0.12 eV (26%)"}, "vibrations": "calculated", "notes_on_the_results": {"doubts": ["Its path passes through a minimum at -1.47 eV in r²SCAN+rVV10, and its rate includes the wait there, with another state's vibrations standing in for that minimum's.", "This is of H₂'s binding. The bound molecule has a bond far longer than in the gas (H–H, by 25%), so it's only loosely called whole.", "The layer is crowded, in that its weakest molecule gains 0.4 eV less than a lone one in r²SCAN+rVV10. Any one molecule's loss can relieve that, so a fast loss may only thin the layer."]}}}, "hydroxylated Si₃N₄": {"form": "a layer of SiC₃H₉ from SiMe₃(NMe₂), held by Si–O bonds, in place of some of the face's H (SiMe₃(NMe₂) + H* → SiC₃H₉* + C₂H₇N)", "molecules_in_the_cell": 3, "molecules_per_nm2": 2.0, "height_Å": 3.3, "bonds_to_the_face": {"Si–O": {"for_each_molecule": 1.0, "mean_Å": 1.66}}, "share_of_the_face_hidden_from_above": 0.67, "widest_opening_from_above_Å": 1.6, "widest_opening_with_one_missing_Å": 8.0, "face's_protons_left_in_the_cell": {"N–H": 9, "O–H": 6}, "energy_of_adding_the_first_eV": {"r²SCAN+rVV10": -1.01, "rev-vdW-DF2": -0.94, "optB88-vdW": -1.08, "HSE06-D3(BJ)": -1.11, "ωB97M-V": -1.07, "spread": "0.17 eV (17%)"}, "loss_by_heat": {"equation": "C₃H₉OSi* + H* → C₃H₁₀OSi", "reaction_energy_with_the_by_product_in_the_gas_eV": {"r²SCAN+rVV10": 4.35, "rev-vdW-DF2": 4.04, "optB88-vdW": 4.3, "HSE06-D3(BJ)": 4.49, "ωB97M-V": 4.44, "spread": "0.45 eV (10%)"}, "vibrations": "calculated", "log10_rate_per_molecule_per_second": {"r²SCAN+rVV10": [-21.7, -12.6, -6.9], "rev-vdW-DF2": [-18.7, -10.3, -5.0], "optB88-vdW": [-21.1, -12.2, -6.6], "HSE06-D3(BJ)": [-23.0, -13.7, -7.8], "ωB97M-V": [-22.6, -13.3, -7.5], "spread": [4.3, 3.4, 2.8]}, "notes_on_the_results": {"doubts": ["Its energy rises all the way to its products, with no transition state."]}}, "loss_by_H₂": {"equation": "C₃H₉Si* + H₂ → C₃H₁₀Si + H*", "reaction_energy_with_the_by_product_in_the_gas_eV": {"r²SCAN+rVV10": 1.42, "rev-vdW-DF2": 1.36, "optB88-vdW": 1.6, "HSE06-D3(BJ)": 1.44, "ωB97M-V": 1.49, "spread": "0.24 eV (17%)"}, "vibrations": "calculated"}}}, "precursor_on_a_full_layer": {"hydroxylated Si₃N₄": {"cell": "1.50 nm², with 186 atoms in the slab and its layer, 1×1 k-points and a cutoff of 540 eV", "whole_molecule": {"held_by": "no bond or hydrogen bond, going by distances", "shortest_distances_Å": {"its Mo to an inhibitor's H": 3.23}, "height_of_its_Mo_above_the_undisturbed_layer's_highest_heavy_atom_Å": 2.0, "bader_charge_of_the_bound_molecule_e": -0.01, "binding_energy_eV": {"r²SCAN+rVV10": -0.4, "rev-vdW-DF2": -0.29, "optB88-vdW": -0.47, "HSE06-D3(BJ)": -0.5, "spread": "0.21 eV (53%)"}, "vibrations": "estimated", "desorption": {"log10_rate_constant_per_second": {"r²SCAN+rVV10": ["at once", "at once", "at once"], "rev-vdW-DF2": ["at once", "at once", "at once"], "optB88-vdW": ["at once", "at once", "at once"], "HSE06-D3(BJ)": [13.0, "at once", "at once"]}}}, "other_reactions": [{"equation": "O–[C₃H₉Si]* + MoO₂Cl₂ → O–MoOCl₂(O[C₃H₉Si])*, where the inhibitor's group is in square brackets"}]}}, "precursor_on_a_layer_with_one_molecule_missing": {"Mo(110)": {"note": "These take the layer as given, though r²SCAN+rVV10 doesn't show it to stay at 250 or 400 or 550 °C.", "cell": "1.54 nm², with 130 atoms in the slab and its layer, 2×2 k-points and a cutoff of 540 eV", "not_searched": ["No further reaction was searched, since in the learned potential the precursor reacts freely with the face itself."], "whole_molecule": {"held_by": "bonding of its Mo to the face's Mo, bonding of its O to the face's Mo and bonding of its Cl to the face's Mo", "shortest_distances_Å": {"its Mo to the face's Mo": 2.47}, "height_of_its_Mo_above_the_undisturbed_layer's_highest_heavy_atom_Å": -2.9, "bader_charge_of_the_bound_molecule_e": -2.63, "binding_energy_eV": {"r²SCAN+rVV10": -5.57, "rev-vdW-DF2": -5.04, "optB88-vdW": -5.07, "spread": "0.53 eV (10%)"}, "vibrations": "estimated", "desorption": {"log10_prefactor_per_second_at_400_C": 18.2, "log10_rate_constant_per_second": {"r²SCAN+rVV10": [-34.4, -22.7, -15.3], "rev-vdW-DF2": [-29.3, -18.7, -12.0], "optB88-vdW": [-29.6, -18.9, -12.2], "spread": [5.1, 4.0, 3.3]}}}, "fastest_reaction_by_r²SCAN+rVV10_at_400_C": {"equation": "MoO₂Cl₂ → MoO₂Cl* + Cl*", "doubts": ["Some of these results are doubtful; see the notes after them."], "sort": "scission of its Mo–Cl bond", "reaction_energy_eV": {"r²SCAN+rVV10": -5.44, "rev-vdW-DF2": -4.91, "optB88-vdW": -4.96, "spread": "0.53 eV (10%)"}, "vibrations": "from the clean face and estimated", "notes_on_the_results": {"doubts": ["No barrier was found on the path to its product. By r²SCAN+rVV10 at 400 °C its product mostly falls back, so its rate rests on the assumed further step, and would be higher if that is quicker, as when its parts move apart on the metal or one of them desorbs.", "That nothing hinders its way from the gas is the learned potential's finding alone."]}}}, "hydroxylated Si₃N₄": {"cell": "1.50 nm², with 174 atoms in the slab and its layer, 1×1 k-points and a cutoff of 540 eV", "whole_molecule": {"held_by": "bonding of its Mo to the face's O, hydrogen bonding of its O to the face's H and hydrogen bonding of its Cl to the face's H", "shortest_distances_Å": {"its O to the face's H": 1.8, "its Mo to the face's O": 2.18}, "height_of_its_Mo_above_the_undisturbed_layer's_highest_heavy_atom_Å": -0.3, "bader_charge_of_the_bound_molecule_e": -0.1, "binding_energy_eV": {"r²SCAN+rVV10": -0.76, "rev-vdW-DF2": -0.53, "optB88-vdW": -0.77, "HSE06-D3(BJ)": -0.87, "spread": "0.34 eV (45%)"}, "vibrations": "estimated", "desorption": {"log10_prefactor_per_second_at_400_C": 17.0, "log10_rate_constant_per_second": {"r²SCAN+rVV10": [9.7, 11.3, 12.3], "rev-vdW-DF2": [11.9, 13.0, "at once"], "optB88-vdW": [9.5, 11.2, 12.3], "HSE06-D3(BJ)": [8.6, 10.5, 11.7], "spread": [3.3, 2.5, null]}}}, "fastest_reaction_by_r²SCAN+rVV10_at_400_C": {"equation": "O–H* + MoO₂Cl₂ → O–MoO₂Cl* + HCl", "sort": "exchange of its Cl with the face's O–H", "lengths_at_its_top_Å": {"O–H, parting": 1.28, "H–Cl, forming": 1.49, "Mo–O, forming": 1.94}, "reaction_energy_with_the_by_product_in_the_gas_eV": {"r²SCAN+rVV10": -0.07, "rev-vdW-DF2": 0.01, "optB88-vdW": -0.17, "HSE06-D3(BJ)": -0.22, "spread": "0.23 eV"}, "desorption_barrier_of_the_by_product_eV": {"r²SCAN+rVV10": 0.29, "rev-vdW-DF2": 0.18, "optB88-vdW": 0.26, "HSE06-D3(BJ)": 0.25, "spread": "0.11 eV (38%)"}, "vibrations": "calculated and estimated", "log10_prefactor_per_second_at_400_C": 13.2}, "other_reactions": [{"equation": "O–[C₃H₉Si]* + MoO₂Cl₂ → O–MoOCl₂(O[C₃H₉Si])*, where the inhibitor's group is in square brackets", "doubts": ["Some of these results are doubtful; see the notes after them."], "r²SCAN+rVV10": {"reaction_energy_eV": -0.45}, "notes_on_the_results": {"doubts": ["Its saddle wasn't followed down to the reactants and the products."]}}]}}, "comparison": {"about": "These are calculated steps on ideal slabs, and no forecast of whether or where a film grows, even where the methods agree. A rule that we built on such steps called 22 of 50 published cases of selective deposition rightly (44%), where always saying “no selectivity” gets 25. What follows comes from the same states as the rates above. The precursor's uptake is how often an empty site gains it for at least a second. Where the bound molecule stays that long, every collision is assumed to count, less any that a calculated saddle before that state turns back. Otherwise it's the collisions times the chance of its likeliest reaction that leaves its central atom there. It has a range where a product can fall back or carry that atom off, or where the whole molecule, if it ignored its neighbours, would fill most sites but leaves within a second, as the further step that uses that state up takes a second or no time. Where r²SCAN+rVV10 has a by-product leave within that second, its calculated exit is the further step, and gives no range. By our own criterion the inhibitor stays where a lone molecule takes the layer's form within 100 s at 100 Pa, and then can't return to the gas within a second. A form that loses an H to a metal, or an acidic one to a bare metallic nitride's N or a metal's adsorbed O (whose hop to the metal is assumed), stays instead unless it's over 0.2 eV uphill in free energy, with that H adsorbed or gone as H₂ at 0.1 Pa, and always where we lack the H's energy. The layer is then taken to be complete, unless heat removes one of its molecules, or takes one over the top of a scission on a metal (other than a β hydrogen's), within a second, which may only thin it, and the precursor then has no rate. Nor has it where a form that wouldn't last crosses such a top, or loses one of two fragments other than H, sooner than it returns to the gas. Otherwise, where no form stays the surface is taken to be clean, though a few molecules may still break there, and where only another form does, whose layer wasn't calculated, the precursor has no rate. A layer is full by our own cut-off on what a further molecule gains, and a missing molecule's site is as it was before the inhibitor came. Further bonds, cross-links and reactions of a molecule's leftover ligands are left out, and only a few sorts of loss were searched. A form that has given off a by-product is assumed not to return, though on a hydroxylated oxide it might, by taking a neighbouring OH's proton.", "the_inhibitor's_fate": {"Mo(110)": {"note": "These leave out a possible way of decomposing, which wasn't searched.", "r²SCAN+rVV10": ["thins or decomposes", "thins or decomposes", "thins or decomposes"], "rev-vdW-DF2": ["thins or decomposes", "thins or decomposes", "thins or decomposes"], "optB88-vdW": ["thins or decomposes", "thins or decomposes", "thins or decomposes"]}, "hydroxylated Si₃N₄": {"r²SCAN+rVV10": ["stays", "stays", "stays"], "rev-vdW-DF2": ["stays", "stays", "stays"], "optB88-vdW": ["stays", "stays", "stays"], "HSE06-D3(BJ)": ["stays", "stays", "stays"], "ωB97M-V": ["stays", "stays", "stays"]}}, "at_400_C": {}}, "run_times": {"about": "Measured hours of all the calculations that this pair draws on, most of which other records share. A card is a GPU.", "programs": ["dft", "dft", "PET-MAD-S 1.6.0", "simple-dftd3 1.7"], "r²SCAN+rVV10": {"core_hours": 1426.54}, "rev-vdW-DF2": {"core_hours": 121.19}, "optB88-vdW": {"core_hours": 114.15}, "HSE06-D3(BJ)": {"core_hours": 1.94, "card_hours": 0.16}, "ωB97M-V": {"core_hours": 8.44, "card_hours": 0.2}, "searches, and other runs": {"core_hours": 646.56, "card_hours": 0.16}}}